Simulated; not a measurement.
{"series": "On surfaces of ZrF₄, a metal atom takes 1 acac in exchange for the surface's halide", "what_changes": "the face or the site", "about": "These values are gathered from the members' own records, and the series may have further members that aren't given here. A pair of members is compared in the methods that have both. The methods disagree on it if two put it in opposite orders, each by more than any stated margin, and it's otherwise too close to tell if one is within that margin. Signs are counted likewise. A percentage is null where the mean size is within the margin. Agreement between methods doesn't show that they're right.", "quantities": [{"quantity": "the energy to take up the last ligand from its acid, in eV", "methods_and_checks": ["A model of a step in thermal atomic layer etching. Materials and reagents are varied systematically, so this pair needn't be a known or workable etch. Each value is the energy of its equation's right side less the left, so a large positive one is a very unfavourable step. What isn't in square brackets is a gas. Each gas is the one written molecule, though some would condense or form dimers, as those of Al and Ga do strongly. Plane-wave PAW DFT, with no zero-point terms. Learned potentials proposed the structures, r²SCAN+rVV10 converged them, and any other method is a single point on those. RPBE has no dispersion term, so can put a state that dispersion binds, as it does a large adsorbed molecule, far too high. This sort missed our check against the temperatures at which chlorosilanes and TiCl₄ begin to etch fluoride powders, which tests only an order. Over 17 cases, the energy of an atom's whole removal from one flat face in r²SCAN+rVV10 put 28 of 38 like pairs (74%) in the measured order, where the mark was 75% and chance gives 50%. Those cases rest on seven slabs, and no other ligand or sort of surface was tested. With two or more ligands on the atom, one search alone can miss a far lower form. "], "members": [{"member": "amorphous ZrF₄", "note": "[surface] + Hacac → [Zr with 1 acac] + HF. acac is acetylacetonate. Its own record lists a doubt.", "r²SCAN+rVV10": -0.72, "HSE06-D3(BJ)": -0.71, "rev-vdW-DF2": -0.51, "RPBE": 0.31, "ωB97M-V": -0.81}, {"member": "β-ZrF₄(-111)", "note": "[surface] + Hacac → [Zr with 1 acac] + HF. acac is acetylacetonate.", "r²SCAN+rVV10": -0.4, "HSE06-D3(BJ)": -0.42, "rev-vdW-DF2": -0.25, "RPBE": 0.26, "ωB97M-V": -0.48}, {"member": "β-ZrF₄(100)", "note": "[surface] + Hacac → [Zr with 1 acac] + HF. acac is acetylacetonate.", "HSE06-D3(BJ)": -1.1, "RPBE": 0.03, "ωB97M-V": -1.19}, {"member": "β-ZrF₄(100) with one added ZrF₄ unit", "note": "[surface] + Hacac → [Zr with 1 acac] + HF. It starts from a rebuilt surface, 0.06 eV below the prepared one in r²SCAN+rVV10, in which the Zr atom has 6 F as neighbours. HSE06-D3(BJ), rev-vdW-DF2 and above all RPBE put the prepared surface below the rebuilt one, which shifts their values wherever only one side is rebuilt. acac is acetylacetonate.", "HSE06-D3(BJ)": -1.17, "ωB97M-V": -0.9}]}, {"quantity": "the energy for the atom to leave with its ligands, in eV", "methods_and_checks": ["A model of a step in thermal atomic layer etching. Materials and reagents are varied systematically, so this pair needn't be a known or workable etch. Each value is the energy of its equation's right side less the left, so a large positive one is a very unfavourable step. What isn't in square brackets is a gas. Each gas is the one written molecule, though some would condense or form dimers, as those of Al and Ga do strongly. Plane-wave PAW DFT, with no zero-point terms. Learned potentials proposed the structures, r²SCAN+rVV10 converged them, and any other method is a single point on those. RPBE has no dispersion term, so can put a state that dispersion binds, as it does a large adsorbed molecule, far too high. This sort missed our check against the temperatures at which chlorosilanes and TiCl₄ begin to etch fluoride powders, which tests only an order. Over 17 cases, the energy of an atom's whole removal from one flat face in r²SCAN+rVV10 put 28 of 38 like pairs (74%) in the measured order, where the mark was 75% and chance gives 50%. Those cases rest on seven slabs, and no other ligand or sort of surface was tested. With two or more ligands on the atom, one search alone can miss a far lower form. "], "members": [{"member": "amorphous ZrF₄", "note": "[Zr with 1 acac] → [vacancy] + ZrF₃(acac). Its own record lists a doubt.", "r²SCAN+rVV10": 3.47, "HSE06-D3(BJ)": 3.21, "rev-vdW-DF2": 2.78, "ωB97M-V": 3.49}, {"member": "β-ZrF₄(-111)", "note": "[Zr with 1 acac] → [vacancy] + ZrF₃(acac).", "r²SCAN+rVV10": 2.92, "HSE06-D3(BJ)": 2.61, "rev-vdW-DF2": 2.16, "RPBE": 0.36, "ωB97M-V": 2.92}, {"member": "β-ZrF₄(100)", "note": "[Zr with 1 acac] → [vacancy] + ZrF₃(acac).", "r²SCAN+rVV10": 4.32, "HSE06-D3(BJ)": 3.96, "rev-vdW-DF2": 3.32, "RPBE": 0.73, "ωB97M-V": 4.38}, {"member": "β-ZrF₄(100) with one added ZrF₄ unit", "note": "[Zr with 1 acac] → [vacancy] + ZrF₃(acac). It starts from a rebuilt surface, 0.06 eV below the prepared one in r²SCAN+rVV10, in which the Zr atom has 6 F as neighbours. HSE06-D3(BJ), rev-vdW-DF2 and above all RPBE put the prepared surface below the rebuilt one, which shifts their values wherever only one side is rebuilt.", "r²SCAN+rVV10": 2.7, "HSE06-D3(BJ)": 2.48, "rev-vdW-DF2": 2.13, "RPBE": 0.56, "ωB97M-V": 2.71}]}, {"quantity": "the energy of the whole removal from this site, in eV", "methods_and_checks": ["A model of a step in thermal atomic layer etching. Materials and reagents are varied systematically, so this pair needn't be a known or workable etch. Each value is the energy of its equation's right side less the left, so a large positive one is a very unfavourable step. What isn't in square brackets is a gas. Each gas is the one written molecule, though some would condense or form dimers, as those of Al and Ga do strongly. Plane-wave PAW DFT, with no zero-point terms. Learned potentials proposed the structures, r²SCAN+rVV10 converged them, and any other method is a single point on those. RPBE has no dispersion term, so can put a state that dispersion binds, as it does a large adsorbed molecule, far too high. This sort missed our check against the temperatures at which chlorosilanes and TiCl₄ begin to etch fluoride powders, which tests only an order. Over 17 cases, the energy of an atom's whole removal from one flat face in r²SCAN+rVV10 put 28 of 38 like pairs (74%) in the measured order, where the mark was 75% and chance gives 50%. Those cases rest on seven slabs, and no other ligand or sort of surface was tested. With two or more ligands on the atom, one search alone can miss a far lower form. "], "members": [{"member": "amorphous ZrF₄", "note": "[surface] + Hacac → [vacancy] + ZrF₃(acac) + HF. Its own record lists a doubt.", "r²SCAN+rVV10": 2.74, "HSE06-D3(BJ)": 2.5, "rev-vdW-DF2": 2.27, "ωB97M-V": 2.67}, {"member": "β-ZrF₄(-111)", "note": "[surface] + Hacac → [vacancy] + ZrF₃(acac) + HF.", "r²SCAN+rVV10": 2.52, "HSE06-D3(BJ)": 2.19, "rev-vdW-DF2": 1.9, "RPBE": 0.63, "ωB97M-V": 2.44}, {"member": "β-ZrF₄(100)", "note": "[surface] + Hacac → [vacancy] + ZrF₃(acac) + HF.", "r²SCAN+rVV10": 3.22, "HSE06-D3(BJ)": 2.87, "rev-vdW-DF2": 2.44, "RPBE": 0.75, "ωB97M-V": 3.19}, {"member": "β-ZrF₄(100) with one added ZrF₄ unit", "note": "[surface] + Hacac → [vacancy] + ZrF₃(acac) + HF. It starts from a rebuilt surface, 0.06 eV below the prepared one in r²SCAN+rVV10, in which the Zr atom has 6 F as neighbours. HSE06-D3(BJ), rev-vdW-DF2 and above all RPBE put the prepared surface below the rebuilt one, which shifts their values wherever only one side is rebuilt.", "r²SCAN+rVV10": 1.87, "HSE06-D3(BJ)": 1.31, "ωB97M-V": 1.82}]}, {"quantity": "the energy to take up the last ligand from another reagent, in eV", "methods_and_checks": ["A model of a step in thermal atomic layer etching. Materials and reagents are varied systematically, so this pair needn't be a known or workable etch. Each value is the energy of its equation's right side less the left, so a large positive one is a very unfavourable step. What isn't in square brackets is a gas. Each gas is the one written molecule, though some would condense or form dimers, as those of Al and Ga do strongly. Plane-wave PAW DFT, with no zero-point terms. Learned potentials proposed the structures, r²SCAN+rVV10 converged them, and any other method is a single point on those. RPBE has no dispersion term, so can put a state that dispersion binds, as it does a large adsorbed molecule, far too high. This sort missed our check against the temperatures at which chlorosilanes and TiCl₄ begin to etch fluoride powders, which tests only an order. Over 17 cases, the energy of an atom's whole removal from one flat face in r²SCAN+rVV10 put 28 of 38 like pairs (74%) in the measured order, where the mark was 75% and chance gives 50%. Those cases rest on seven slabs, and no other ligand or sort of surface was tested. With two or more ligands on the atom, one search alone can miss a far lower form. "], "members": [{"member": "amorphous ZrF₄", "note": "[surface] + Sn(acac)₂ → [Zr with 1 acac] + SnF(acac). Its own record lists a doubt.", "r²SCAN+rVV10": -0.95, "HSE06-D3(BJ)": -0.94, "RPBE": -0.26, "ωB97M-V": -0.96}, {"member": "β-ZrF₄(-111)", "note": "[surface] + Sn(acac)₂ → [Zr with 1 acac] + SnF(acac).", "r²SCAN+rVV10": -0.63, "HSE06-D3(BJ)": -0.65, "rev-vdW-DF2": -0.51, "RPBE": -0.3, "ωB97M-V": -0.63}, {"member": "β-ZrF₄(100)", "note": "[surface] + Sn(acac)₂ → [Zr with 1 acac] + SnF(acac).", "RPBE": -0.54}, {"member": "β-ZrF₄(100) with one added ZrF₄ unit", "note": "[surface] + Sn(acac)₂ → [Zr with 1 acac] + SnF(acac). It starts from a rebuilt surface, 0.06 eV below the prepared one in r²SCAN+rVV10, in which the Zr atom has 6 F as neighbours. HSE06-D3(BJ), rev-vdW-DF2 and above all RPBE put the prepared surface below the rebuilt one, which shifts their values wherever only one side is rebuilt.", "r²SCAN+rVV10": -1.06, "HSE06-D3(BJ)": -1.4}]}, {"quantity": "the energy of the whole removal from this site by that reagent, in eV", "methods_and_checks": ["A model of a step in thermal atomic layer etching. Materials and reagents are varied systematically, so this pair needn't be a known or workable etch. Each value is the energy of its equation's right side less the left, so a large positive one is a very unfavourable step. What isn't in square brackets is a gas. Each gas is the one written molecule, though some would condense or form dimers, as those of Al and Ga do strongly. Plane-wave PAW DFT, with no zero-point terms. Learned potentials proposed the structures, r²SCAN+rVV10 converged them, and any other method is a single point on those. RPBE has no dispersion term, so can put a state that dispersion binds, as it does a large adsorbed molecule, far too high. This sort missed our check against the temperatures at which chlorosilanes and TiCl₄ begin to etch fluoride powders, which tests only an order. Over 17 cases, the energy of an atom's whole removal from one flat face in r²SCAN+rVV10 put 28 of 38 like pairs (74%) in the measured order, where the mark was 75% and chance gives 50%. Those cases rest on seven slabs, and no other ligand or sort of surface was tested. With two or more ligands on the atom, one search alone can miss a far lower form. "], "members": [{"member": "amorphous ZrF₄", "note": "[surface] + Sn(acac)₂ → [vacancy] + ZrF₃(acac) + SnF(acac). Its own record lists a doubt.", "r²SCAN+rVV10": 2.52, "HSE06-D3(BJ)": 2.27, "rev-vdW-DF2": 2.01, "ωB97M-V": 2.53}, {"member": "β-ZrF₄(-111)", "note": "[surface] + Sn(acac)₂ → [vacancy] + ZrF₃(acac) + SnF(acac).", "r²SCAN+rVV10": 2.29, "HSE06-D3(BJ)": 1.96, "rev-vdW-DF2": 1.64, "RPBE": 0.06, "ωB97M-V": 2.29}, {"member": "β-ZrF₄(100)", "note": "[surface] + Sn(acac)₂ → [vacancy] + ZrF₃(acac) + SnF(acac).", "r²SCAN+rVV10": 2.99, "HSE06-D3(BJ)": 2.64, "rev-vdW-DF2": 2.18, "RPBE": 0.19, "ωB97M-V": 3.04}, {"member": "β-ZrF₄(100) with one added ZrF₄ unit", "note": "[surface] + Sn(acac)₂ → [vacancy] + ZrF₃(acac) + SnF(acac). It starts from a rebuilt surface, 0.06 eV below the prepared one in r²SCAN+rVV10, in which the Zr atom has 6 F as neighbours. HSE06-D3(BJ), rev-vdW-DF2 and above all RPBE put the prepared surface below the rebuilt one, which shifts their values wherever only one side is rebuilt.", "r²SCAN+rVV10": 1.64, "HSE06-D3(BJ)": 1.08, "ωB97M-V": 1.67}]}]}